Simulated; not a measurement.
{"formula": "C28H30O2S2", "space_group": "P-1", "property": "spin–orbit splittings at the band edges", "method": {"name": "r²SCAN with spin–orbit coupling", "program": "dft", "known_error": "In our tests on 11 semiconductors with no atom heavier than tellurium, r²SCAN's split-off energies were typically 5% under the measured ones (in Carrier and Wei, arXiv:cond-mat/0403409), while its gaps are usually too narrow, and its spin splittings have had only one test against measurement (Sakano et al., arXiv:1205.3005)."}, "notes": ["The bands, and so the gap, were made self-consistent with spin–orbit coupling, with no atom moved.", "The crystal has an inversion, which with time reversal keeps every level twofold, so no band's spins are split.", "Coordinates of k are in the reciprocal axes of the conventional cell."], "caution": "The crystal's structure or ground state is in some doubt; see the notes after the results.", "values": {"r²SCAN_gap_without_the_coupling_eV": 0.74, "r²SCAN_gap_with_the_coupling_eV": 0.74, "valence_top_at": "near k = (0.5, 0, 0.33)", "conduction_bottom_at": "zone-boundary point k = (0.5, 0.5, 0.5)", "valence_spin_splitting_meV": 0, "valence_spin_splitting_coefficient_α_eV_Å": 0, "conduction_spin_splitting_meV": 0, "conduction_spin_splitting_coefficient_α_eV_Å": 0}, "structure": {"cell": {"a": 4.988, "b": 7.679, "c": 15.224, "alpha": 88.31, "beta": 88.07, "gamma": 77.56}, "sites": [["C", "2i", 0.0224, 0.2652, 0.4724], ["C", "2i", 0.0519, 0.1723, 0.5589], ["C", "2i", 0.1375, 0.1668, 0.9562], ["C", "2i", 0.1344, 0.7482, 0.7892], ["C", "2i", 0.1389, 0.4568, 0.8728], ["C", "2i", 0.1802, 0.7601, 0.3902], ["C", "2i", 0.1642, 0.0111, 0.6878], ["C", "2i", 0.2478, 0.0422, 0.6031], ["C", "2i", 0.2515, 0.606, 0.522], ["C", "2i", 0.309, 0.297, 0.9218], ["C", "2i", 0.3085, 0.877, 0.7527], ["C", "2i", 0.3052, 0.591, 0.8395], ["C", "2i", 0.3716, 0.6225, 0.4379], ["C", "2i", 0.375, 0.4845, 0.5853], ["H", "2i", -0.0256, 0.2314, 1.0017], ["H", "2i", -0.0316, 0.8195, 0.8324], ["H", "2i", -0.0311, 0.5232, 0.9159], ["H", "2i", 0.0336, 0.7006, 0.7348], ["H", "2i", 0.0378, 0.1163, 0.9024], ["H", "2i", 0.0423, 0.4095, 0.8171], ["H", "2i", 0.2608, 0.052, 0.9908], ["H", "2i", 0.2756, 0.4736, 0.6491], ["H", "2i", 0.3811, 0.9429, 0.8074], ["H", "2i", 0.4018, 0.6397, 0.8949], ["H", "2i", 0.4098, 0.3445, 0.9764], ["H", "2i", 0.4425, 0.9696, 0.5763], ["H", "2i", 0.4754, 0.2288, 0.878], ["H", "2i", 0.4758, 0.5238, 0.7967], ["H", "2i", 0.492, 0.8022, 0.7186], ["O", "2i", 0.1821, 0.2471, 0.4095], ["S", "2i", 0.1602, 0.8565, 0.2881]], "relaxed_in": "r²SCAN+rVV10", "starting_structure": "a measured one from the Crystallography Open Database"}, "ground_state": {"method": "r²SCAN+rVV10", "program": "dft", "energy_above_hull_meV_per_atom": 138, "magnetic_order": "none"}, "notes_on_the_results": {"notes": ["Without the coupling, neither edge is a threefold level that lies clear of the other bands, so no split-off energy is given.", "The remaining notes are on the crystal's structure and ground state.", "Its volume ends 8% smaller than in the measured structure from which it began. The calculation leaves out thermal and zero-point expansion.", "In our tests on crystals of molecules, so narrow a gap in r²SCAN+rVV10 was typically 25 to 40% narrower than HSE06's, which may itself be too narrow."]}, "run_times": {"this_property": ["r²SCAN single point, 2 runs (62 atoms): 7 s (20 k-points) and 15 s (80 k-points) on 16 vCPUs (AMD EPYC).", "r²SCAN single point with band energies, 3 runs (62 atoms, 40 k-points): from 14 s (bands at 30 k-points) to 33 s (bands at 135 k-points) on 16 vCPUs (AMD EPYC), summing to 67 s.", "r²SCAN+SOC single point with band energies (62 atoms, 30 k-points, with a search for the band edges over many further k-points): 29 s on 16 vCPUs (AMD EPYC).", "Together these used 31 vCPU-minutes."]}}